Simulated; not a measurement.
{"formula": "Ag2CdSnTe3S", "space_group": "Cm", "property": "infrared spectrum", "method": {"name": "r²SCAN+rVV10, from the harmonic vibrations at Γ and the Born charges, with the response to a field in r²SCAN", "program": "dft", "known_error": "In our tests of r²SCAN on 200 measured infrared and Raman lines of 41 crystals, half of the frequencies were within 1.6% and nine in ten within 7%, soft ones worst, but no intensity was compared with a measurement."}, "notes": ["By symmetry, the optical modes are 12A′ + 9A″, seen in both Raman and infrared spectra.", "Only a few kinds of bond are examined in naming a mode's motion, so it may also stretch others.", "The lines are at their harmonic, transverse frequencies. Stability away from Γ wasn't calculated. Intensities are areas, averaged over directions and for a mole of the formula as it's written. A relative one has the largest as 100. Brackets give the direction of the field that is absorbed. Only the main shares of the kinetic energy are given.", "The remaining notes are on the crystal's structure and ground state.", "The ground state's two gaps alone don't show whether spin–orbit coupling has inverted the bands.", "r²SCAN+rVV10 puts Cu's and Ag's filled d levels too high, so such a compound's gap is typically 0.6 to 1.1 eV too narrow, and can close."], "caution": "Some of these results are doubtful; see the notes after them.", "values": {"infrared_active_lines": 21, "strongest_line_cm-1": null}, "structure": {"cell": {"a": 8.717, "b": 8.92, "c": 7.634, "beta": 124.19}, "sites": [["Ag", "4b", 0, 0.2223, 0], ["Cd", "2a", 0.4851, 0, 0.4593], ["Sn", "2a", 0.0106, 0, 0.4704], ["Te", "2a", 0.6248, 0, 0.2001], ["Te", "4b", 0.1201, 0.2478, 0.7316], ["S", "2a", 0.1262, 0, 0.2415]], "relaxed_in": "r²SCAN+rVV10", "starting_structure": "a calculated one from the Open Quantum Materials Database"}, "ground_state": {"method": "r²SCAN+rVV10", "program": "dft", "energy_above_hull_meV_per_atom": 53, "magnetic_order": "none"}, "notes_on_the_results": {"notes": ["In r²SCAN+rVV10 the least direct gap is only 0.26 eV, under our limit of 0.3 eV, below which the response to a field may not be converged. So the spectrum's numbers are only as calculated, and none but the number of lines counts as a value.", "The Born charges, as means over directions and each element's atoms, are 1.19 for Ag, 2.40 for Cd, 2.89 for Sn, −1.68 for Te and −2.63 for S. A line's dipole needn't follow from the mean Born charges, since their principal values run from −2.48 to −0.89 for Te and from −3.70 to −1.87 for S.", "The highest longitudinal wave lies at 316 cm⁻¹.", "Spin–orbit coupling may invert the bands, and these values, which leave it out, could then be far off."]}, "run_times": {"this_property": ["r²SCAN+rVV10 finite-difference Γ-point phonons with their ground state (8 atoms, 144 k-points): 3.2 min on 16 vCPUs (AMD EPYC).", "r²SCAN DFPT permittivity and Born charges with their ground state (8 atoms, 144 k-points, 1,210-point k-mesh for the density and further k-points of its own for the field's response): 2.9 min on 16 vCPUs (AMD EPYC).", "Together these used 97 vCPU-minutes."]}}